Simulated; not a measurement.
{"formula": "Cu3Ag", "space_group": "P4/nmm", "property": "optical response and colour of a metal", "method": {"name": "r²SCAN", "program": "dft", "known_error": "In our tests on 21 metals, its reflectance near 633 nm missed the measured one by 4 percentage points in the median, but by 19 to 28 in copper, TiN and AuAl₂, and in an earlier test by 38 in VN."}, "notes": ["The spectrum is that of independent particles, without local fields or spin–orbit coupling. The free electrons' damping isn't calculated, but taken as 0.1 eV. The transitions between bands are smeared by 0.1 eV, and their lifetimes, which would smooth peaks and dips, are left out.", "A reflectance is a flat surface's at normal incidence, and the colour is that of its mirror reflection in daylight. They and ε are means over polarisations. The film is free-standing and has that mean ε, and the sunlight is AM1.5G. The sphere is far smaller than the wavelength, and a value for a range is a mean over photon energy.", "r²SCAN puts the filled d bands of Cu and Ag too high, so any transitions from them begin too low, in a true metal by some tenths of an eV.", "The lowest plasmon is taken as the first energy at which ε₁ rises through zero with an ε₂ under 2, or under 5 if that zero is sharp."], "caution": "The crystal's structure or ground state is in some doubt; see the notes after the results.", "structure": {"origin_choice": 2, "cell": {"a": 2.746, "c": 13.712}, "sites": [["Cu", "2c", 0.25, 0.25, 0.0563], ["Cu", "2c", 0.25, 0.25, 0.2809], ["Cu", "2c", 0.25, 0.25, 0.8315], ["Ag", "2c", 0.25, 0.25, 0.5807]], "relaxed_in": "r²SCAN", "starting_structure": "a calculated one from the Open Quantum Materials Database"}, "values": {"unscreened_plasma_energy_of_free_electrons_eV": 8.77, "least_unscreened_plasma_energy_over_polarisations_eV": 8.35, "polarisation_of_plasmon_and_onset": "none, as they are those of the mean ε", "lowest_plasmon_eV": null, "interband_onset_eV": null, "reflectance_percent": {"450 nm": 63, "550 nm": 69, "633 nm": 77, "650 nm": 80}, "permittivity_at_633_nm": {"ε1": -12, "ε2": 6.7}, "interband_ε2": {"0.5 eV": 18, "0.75 eV": 15, "1 eV": 5.6, "1.25 eV": 2.5, "1.5 eV": 1.6, "2 eV": 6.0, "3 eV": 5.3, "5 eV": 5.4}, "plasmonic_quality_−ε1/ε2_at_633_nm": 1.8, "colour_CIELAB": {"L*": 87, "a*": 2, "b*": 6, "C*": 7}, "sunlight_absorbed_by_an_opaque_piece_percent": 18, "daylight_through_a_10_nm_film_percent": 41, "width_of_hyperbolic_range_eV": 0.0, "absorption_of_a_small_sphere_in_water_um2_per_um3": {"400 to 700 nm": 29, "700 to 1350 nm": 1.1}, "mean_interband_ε2_from_800_to_2500_nm": 7.7}, "ground_state": {"method": "r²SCAN", "program": "dft", "energy_above_hull_meV_per_atom": 57, "magnetic_order": "none"}, "notes_on_the_results": {"notes": ["The free electrons' plasma energy is 8.77 eV (9.0 across c and 8.4 along c). The mean ε₁ first rises through zero at 7.99 eV, but with an ε₂ of 2.2 that is too damped to count as a plasmon. With such a loss a zero counts only if its width is under a fifth of its energy, and this one's width is 5.28 eV. The mean ε has no plasmon up to 20 eV.", "Up to 8 eV, the mean ε₂ of the transitions between bands has local peaks of 7.0 at 2.3 eV and 5.6 at 4.8 eV. It is already over 1 at 0.3 eV, the lowest energy that is looked at, so no onset is given.", "At 633 nm, depending on the polarisation, it reflects 79% across c and 74% along c, a contrast of 5 points.", "Between 0.5 and 5 eV, a small sphere of it in water absorbs with its most prominent peak at 3.84 eV, where its cross-section for each volume is 80 μm² per μm³ and ε is −2.1 + 4.3i for the polarisation that absorbs most. The sphere's plasmon needs ε₁ near −3.5 and a small ε₂.", "The remaining notes are on the crystal's structure and ground state.", "Learned potentials relaxed some other structures of this formula and put them higher, and DFT didn't calculate them, so one may still be lower."]}, "run_times": {"this_property": ["r²SCAN single point with independent-particle optics (8 atoms, 576 k-points, 34 empty bands): 20 min on 4 vCPUs (AMD EPYC)."]}}